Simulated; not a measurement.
{"formula": "Au7GaAl2", "space_group": "C2/c", "property": "orbital make-up of the electronic states", "method": {"name": "r²SCAN, with Löwdin's projections of the states", "program": "our DFT code", "known_error": "In our tests on 61 crystals, our DFT code and VASP agreed within 0.05 eV on a centre and 1 point on a share nine times in ten, but another choice of orbitals often changes a share by 10 to 60% of itself, and typically moves a centre by 0.1 eV, or by 0.3 for an early metal's d and 0.7 for a metal's p."}, "notes": ["Our DFT code projects the states on free atoms' orbitals, made orthogonal by Löwdin's method, and our own script averages over energy, so counts and shares are approximate.", "A shell's centre is the mean energy of the middle 80% of its filled states, over all its element's atoms, and its marks are the means around their 10% and 90% points. Its count includes its share of the bonds, so a formally empty shell has one too.", "Energies are from the Fermi level, and states are counted down to −12 eV, or −17 for Ga 4s, Ga 4p and Al 3p. A shell may have gaps between its marks, so its centre is a mean and needn't be a level. Weight in a distant band can pull a mark far out, and the centre too.", "Densities of states are of both spins, and are converged to about 5%, except beside narrow peaks and in dips. Those at the Fermi level are averaged over about 0.1 eV, so beside a steep edge they take in its tail.", "These states are calculated without spin–orbit coupling, which would split Au 5d."], "caution": "Some of these results are doubtful; see the notes after them.", "values": {"filled_shells": {"Au 5d": {"electrons_per_atom": 9.7, "centre_eV": -5.03, "lower_mark_eV": -6.8, "upper_mark_eV": -3.2}, "Ga 4s": {"electrons_per_atom": 1.3, "centre_eV": -7.27, "lower_mark_eV": -10.2, "upper_mark_eV": -1.4}, "Ga 4p": {"electrons_per_atom": 2.5, "centre_eV": -4.39, "lower_mark_eV": -8.0, "upper_mark_eV": -0.8}, "Al 3p": {"electrons_per_atom": 2.4, "centre_eV": -4.66, "lower_mark_eV": -8.4, "upper_mark_eV": -0.8}}, "states_at_the_fermi_level_per_eV_per_atom": 0.26, "mean_states_per_eV_per_atom_in_ranges_from_the_fermi_level": {"−1.5 to 0 eV": 0.28, "−0.3 to 0 eV": 0.24, "0 to 0.3 eV": 0.26, "0 to 1.5 eV": 0.26}, "shares_at_the_fermi_level_percent": {"Al 3p": 22, "Au 5d": 20, "Ga 4p": 11, "Ga 4s": 4, "the rest": 42}, "states_at_the_fermi_level_per_eV_per_atom_of_its_element": {"Au 5d": 0.075, "Ga 4s": 0.11, "Ga 4p": 0.29, "Al 3p": 0.29}}, "structure": {"cell": {"a": 13.36, "b": 5.373, "c": 10.696, "beta": 114.65}, "sites": [["Au", "4e", 0, 0.0885, 0.25], ["Au", "8f", 0.0917, 0.3125, 0.5745], ["Au", "8f", 0.1305, 0.1941, 0.9959], ["Au", "8f", 0.1938, 0.3805, 0.3599], ["Ga", "4e", 0, 0.5836, 0.25], ["Al", "8f", 0.2076, 0.0793, 0.8044]], "relaxed_in": "r²SCAN", "starting_structure": "a calculated one from the Alexandria database"}, "ground_state": {"method": "r²SCAN", "program": "our DFT code", "energy_above_hull_meV_per_atom": 55, "magnetic_order": "none"}, "notes_on_the_results": {"notes": ["Within 1.5 eV of the Fermi level the density of states, per eV and atom and averaged over about 0.1 eV, is highest (0.32) at the lower end of that range. Within 1.5 eV of the Fermi level it is lowest (0.23) at +1.20 eV.", "The rest of the states lies in shells that aren't named, such as most elements' outer s, or in no orbital, as between the atoms. At the Fermi level it is so large that the named shells are a poor description. Most metals' empty p shells aren't projected on, so their neighbours' counts and shares take in part of that weight."]}, "run_times": {"this_property": ["Our DFT code, r²SCAN single point with density of states (20 atoms, 8×8×8 k-mesh, 14×14×14 k-mesh for the density of states): 2.5 min on 16 vCPUs (AMD EPYC)."]}}